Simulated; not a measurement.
{"reaction": "[MoF₂(OH)₃(H₂O)]⁻ + H⁺ + e⁻ ⇌ [MoF₂(OH)₂(H₂O)₂]⁻", "what": "Reduction of Mo(IV) with 2 × fluoride, at a net charge of −1, to Mo(III), with a proton for each electron", "ligand": {"name": "fluoride", "as_a_neutral_molecule": "HF", "SMILES_without_its_movable_protons,_and_with_its_donors_numbered": "[F-:1]"}, "about": "An equilibrium in water at 25 °C and infinite dilution, of the sort that decides what wet etches, cleans and polishes dissolve and keep in solution. A complex here has one central atom, and is given in its lowest form found, with whatever number of bound waters that has. Ions and ligands are crossed to fill series, so many of these species would really precipitate, polymerise or react further, or form too slowly to be seen, and none of that is considered.", "series": ["Reduction of M(IV) with 2 × fluoride, at a net charge of −1, to M(III), with a proton for each electron", "Reduction of Mo(IV) with 2 × L, at a net charge of −1, to Mo(III), with a proton for each electron", "Reduction of Mo(IV) with n × fluoride, at a net charge of −1, to Mo(III), with a proton for each electron", "Reduction of Mo(IV) with 2 × fluoride, at a net charge of q, to Mo(III), with a proton for each electron"], "method": {"solvent": "There are two models of the water, both inside a continuum. The fuller one gives each solute 12 explicit outer waters, beyond any that are bound to its centre. The other has no outer waters. The continuum has no hydrogen bonds, and hydrates small or highly charged ions too weakly, so without outer waters a reaction that neutralises charge is often too favourable by many powers of ten.", "structures": "The learned potential OrbMol-v2, with a cheap continuum and corrections from DFT, searched the number of bound waters, the donors, the protons' places, the shape and the conformation. The lowest forms were then relaxed in B3LYP-D4 by PySCF, in C-PCM water with SMD's radii, with def2-SVP on H to F, def2-TZVP on heavier atoms (less the main groups' f functions), and diffuse functions on N, chalcogens and halogens. They were ranked by their free energy in ωB97M-V, the main method, less 8 kJ/mol for each bound water, which is our estimate of its gain from outer waters. The lowest was given outer waters, as were any close second and any likely form with one or two more bound waters, which may last only among outer ones. The lowest of those was then taken, by that method and the potential's vibrations, or by DFT's own where those were in doubt. It's used in every method. The model with no outer waters uses the form from which that cluster was begun, which needn't be its own lowest. Except under its clusters, a species is described below as it is with no outer waters.", "outer_waters": "The learned potential searched about 250 arrangements of the outer waters on that form, and B3LYP-D4 relaxed the whole of the likeliest cluster in which the solute keeps its protons and ligands. Its vibrations are from one-sided differences of DFT's forces, less the potential's estimate of their anharmonic error. A solute X has the chemical potential of X(H₂O)₁₂, less that of (H₂O)₁₂ at a twelfth of the liquid's concentration. One minimum so stands for the liquid's many arrangements. Bound waters may come off as it relaxes, which leaves more than 12 outer ones, and those further ones are subtracted at water's own chemical potential. The solute's conformation isn't searched again among the waters, so it may keep an inner hydrogen bond that they would really open. A free ligand, or an ion with only water's ligands, usually has the mean of two or three independent searches. Any CCSD(T) value with outer waters is ωB97M-V's, plus what CCSD(T) changes in the reaction without them, in which each proton is for this counted as H₃O⁺ less H₂O. There is none if a species has another form among the waters.", "free_energies": "All methods share the terms for nuclear motion: a rigid rotor with B3LYP-D4's unscaled harmonic vibrations, from differences of its forces, with Grimme's free-rotor entropy for modes under about 100 cm⁻¹. Small imaginary wavenumbers, which waters' nearly free turns often give, count as real. The terms include the spin's multiplicity and the symmetry number, which for a complex and its clusters is that of its donors on the nearest ideal polyhedron, halved if it's chiral and its ligand isn't. A linear complex has the whole molecule's, if that is larger. Other forms, conformers and orbital degeneracy aren't counted. Solutes are at 1 mol/L, and water is the pure liquid.", "stand_ins": "So it searched again, with a closed-shell element standing in for the centre, for the forms and outer waters of [MoF₂(OH)₃(H₂O)]⁻, and for the forms and outer waters of [MoF₂(OH)₂(H₂O)₂]⁻. DFT relaxed both results with the real element, and the second was taken if it was clearly lower or a new form.", "energies": "Final energies are single points by PySCF, in the def2-TZVPD basis with density fitting, in SMD's continuum of water at 25 °C, with SMD18's radii for Br and I and at least 2 Å for each metal. Elements past Kr have def2's scalar-relativistic core potentials, and there is no other relativity, no spin–orbit coupling and no counterpoise correction. The second continuum is C-PCM, with 1.2 times the van der Waals radii (1.32 Å for H, and at least 2.4 Å for metals) and no surface tensions. The values in a vacuum are on the same structures. There most ions with two or more negative charges don't bind their last electrons, which only the basis holds in. Open shells are unrestricted. Several fillings of the centre's open shell were tried where its levels lie close.", "water": "With outer waters, a water molecule's chemical potential is the step from (H₂O)₁₂ to (H₂O)₁₃, by the means of about 16 searches of each. Without them, it's that of one molecule in the continuum, at 55.34 mol/L.", "electrons": "The electron is at the standard hydrogen electrode, with H₂ gas at 1 bar calculated in the same method.", "properties": "Charges, spins and Wiberg's bond orders are of ωB97M-V's orbitals in SMD, in intrinsic atomic orbitals that are built on the free atoms' Hartree–Fock orbitals. The frontier levels are that calculation's too, where the lowest empty one is often a diffuse state, and the dipole is about the centre of mass.", "tests": "Of 464 species that were searched again with twice the starts, 13 came out over 14 kJ/mol lower with outer waters, which is 2.5 powers of ten in a constant, and 13 as much higher. The largest fall was 25 kJ/mol. Of 925 searches of outer waters on ions that had several, 1 ended over 25 kJ/mol above their middle one, or the lower of two. Such a stray is left out, but wouldn't be noticed in a complex with a ligand, which nearly always has only one. In 189 reactions with no outer waters, ωB97M-V/def2-QZVPPD was 2.9 kJ/mol from the main method on average (4.2% of their free energies' mean size). In 189 reactions with no outer waters, ωB97M-V by Psi4 was 0.9 kJ/mol from the main method on average (1.3% of their free energies' mean size).", "runs": "The runs below include those on rival forms, whose warnings needn't apply to the forms that are used."}, "results": [{"model": "with 12 outer waters", "equation": "[MoF₂(OH)₃(H₂O)]⁻ + H⁺ + e⁻ ⇌ [MoF₂(OH)₂(H₂O)₂]⁻", "known_error": "Against 76 potentials that were measured, or follow from measured constants, ωB97M-V's values with 12 outer waters were 0.20 V off on average (34% of their mean size), with a mean error of +0.12. The other methods' average misses were: PBE0-D3(BJ) 0.19, r²SCAN-D4 0.31, CCSD(T) 0.08 (on 12). Between like-charged cases that differ only in the ion or the ligand, the 104 changes were off by 35% of their measured mean size, and 96% of the 83 of 0.2 V or more had the right sign. Within one oxidation state, the 46 changes were off by 14% of their measured mean size, and 100% of the 35 of 0.2 V or more had the right sign. The check of ωB97M-V, whose marks were 0.3 V, 50% and 85%, was passed. For the 6 with this case's charges, the mean error was +0.17, with a standard deviation of 0.39. Too few have this ion or this ligand to give an error for those.", "scatter": "Independent searches of one solute's outer waters scatter by about 6 kJ/mol, which here is a standard deviation of about 0.08 in the value.", "standard potential against the hydrogen electrode, in V": {"ωB97M-V": -0.02, "PBE0-D3(BJ)": -0.05, "r²SCAN-D4": -0.33}, "agreement": "The 3 methods agree in sign, and span 0.31. They share the structures and the model of the water, whose errors aren't in that spread."}, {"model": "with no outer waters", "equation": "[MoF₂(OH)₃(H₂O)]⁻ + H⁺ + e⁻ ⇌ [MoF₂(OH)₂(H₂O)₂]⁻", "known_error": "Against 76 potentials that were measured, or follow from measured constants, ωB97M-V's values with no outer waters were 0.47 V off on average (83% of their mean size), with a mean error of +0.43. The other methods' average misses were: PBE0-D3(BJ) 0.36, r²SCAN-D4 0.27, LC-ωPBE-D3(BJ) 0.44, CCSD(T) 0.29 (on 12). Between like-charged cases that differ only in the ion or the ligand, the 104 changes were off by 29% of their measured mean size, and 99% of the 83 of 0.2 V or more had the right sign. Within one oxidation state, the 46 changes were off by 18% of their measured mean size, and 100% of the 35 of 0.2 V or more had the right sign. The check of ωB97M-V, whose marks were 0.3 V, 50% and 85%, was missed. For the 6 with this case's charges, the mean error was +0.29, with a standard deviation of 0.45. Too few have this ion or this ligand to give an error for those.", "standard potential against the hydrogen electrode, in V": {"ωB97M-V": -0.45, "PBE0-D3(BJ)": -0.57, "r²SCAN-D4": -0.85, "LC-ωPBE-D3(BJ)": -0.4}, "agreement": "The 4 methods agree in sign, and span 0.45, or 100% of ωB97M-V's value. They share the structures and the model of the water, whose errors aren't in that spread.", "in_another_continuum": {"ωB97M-V in C-PCM": -0.62}}], "change_per_unit_of_pH_V": -0.059, "free_energy's_parts_kJ_per_mol, with H₂ as the reductant": {"ωB97M-V energy in a vacuum": 157.4, "ωB97M-V SMD solvation": -129.2, "B3LYP-D4 nuclear motion, with spin and symmetry": 15.6, "total with no outer waters": 43.8, "ωB97M-V change to the model with outer waters": -41.5, "total with 12 outer waters": 2.3}, "species": [{"species": "[MoF₂(OH)₃(H₂O)]⁻", "spin": "triplet", "spins_tried": ["triplet", "singlet"], "ωB97M-V_⟨S²⟩": 2.008, "coordination_number": 6, "shape": "distorted octahedral", "opposite_each_other": ["F and F", "H₂O and OH", "OH and OH"], "bonds_to_the_centre": [{"donor": "F", "B3LYP-D4_lengths_Å": [2.022, 2.026], "ωB97M-V_bond_orders": [0.47, 0.46]}, {"donor": "OH", "B3LYP-D4_lengths_Å": [1.928, 1.97, 1.97], "ωB97M-V_bond_orders": [0.82, 0.71, 0.71]}, {"donor": "H₂O", "B3LYP-D4_lengths_Å": [2.335], "ωB97M-V_bond_orders": [0.21]}], "ωB97M-V_charges_e": {"Mo": 1.74, "F, on average": -0.7, "H₂O": 0.12, "OH, on average": -0.49}, "ωB97M-V_spin_on_the_centre": 1.85, "most_positive_proton": {"on": "O", "ωB97M-V_charge_e": 0.428, "B3LYP-D4_bond_length_Å": 0.971}, "ωB97M-V_levels_eV": {"highest filled": -7.825, "lowest empty": 0.728}, "ωB97M-V_dipole_D": 6.4, "ωB97M-V_SMD_solvation_energy_kJ_per_mol": -318.3, "B3LYP-D4_zero_point_energy_kJ_per_mol": 176.0, "symmetry_number": 2, "searched": {"relaxations by the learned potential": 528, "constitutions ranked by DFT": 30, "forms that DFT began to relax": 27}, "other_forms": [{"form": "[MoF₂(OH)₃]⁻", "spin": "triplet", "shape": "trigonal bipyramidal", "donors": {"F": 2, "OH": 3}, "free_energy_above_it_with_no_outer_waters_kJ_per_mol": {"ωB97M-V": -9.7, "PBE0-D3(BJ)": -16.5, "r²SCAN-D4": -9.7, "LC-ωPBE-D3(BJ)": -13.4}}, {"form": "[MoOF₂(OH)(H₂O)]⁻", "spin": "singlet", "shape": "trigonal bipyramidal", "donors": {"F": 2, "H₂O": 1, "O": 1, "OH": 1}, "free_energy_above_it_with_no_outer_waters_kJ_per_mol": {"ωB97M-V": 31.7, "PBE0-D3(BJ)": 45.7, "r²SCAN-D4": 64.2, "LC-ωPBE-D3(BJ)": 49.8}}], "B3LYP-D4_harmonic_wavenumbers_cm⁻¹": "90 134 151 156 164 174 202 204 216 224 258 356 402 408 444 463 464 530 562 573 621 733 736 782 1550 3740 3748 3758 3759 3830", "B3LYP-D4_atoms_Å": "Mo 0.000 0.000 0.000; F -0.081 0.192 -2.011; F 0.098 -0.191 2.014; O 2.323 0.209 -0.092; O -1.920 -0.171 0.037; O 0.273 1.941 0.201; O 0.604 -1.866 -0.182; H 2.765 -0.481 -0.613; H 2.635 1.057 -0.448; H -2.291 -0.293 0.928; H 0.352 2.234 1.123; H 0.743 -2.322 0.664", "forms_compared_with_outer_waters": {"about": "Each is from its own search, and as DFT left it. Their free energies are by ωB97M-V and the learned potential's vibrations, and are unsure by about 10 kJ/mol. ", "forms": [{"form": "[MoF₂(OH)₃(H₂O)]⁻", "spin": "triplet", "shape": "octahedral", "donors": {"F": 2, "H₂O": 1, "OH": 3}, "free_energy_kJ_per_mol": 0}, {"form": "[MoF₂(OH)₃]⁻", "spin": "triplet", "shape": "trigonal bipyramidal", "donors": {"F": 2, "OH": 3}, "free_energy_kJ_per_mol": 13}]}, "its_clusters_with_outer_waters": [{"hydrogen_bonds_given_to_the_outer_waters": 5, "hydrogen_bonds_taken_from_them": 9, "ωB97M-V_charge_on_them_e": -0.27, "B3LYP-D4_bonds_to_the_centre_Å": {"F": [2.047, 2.053], "OH": [1.895, 1.979, 1.984], "H₂O": [2.332]}, "ωB97M-V_chemical_potential_less_that_with_no_outer_waters_kJ_per_mol": -19.4}], "the_first_cluster's_B3LYP-D4_atoms_Å": "Mo 0.000 0.000 0.000; F -0.146 0.514 -1.982; F 0.161 -0.416 1.997; O 2.331 0.088 -0.011; O -1.887 -0.169 0.031; O 0.298 1.915 0.402; O 0.497 -1.835 -0.565; H 2.671 -0.454 -0.764; H 2.652 1.005 -0.186; H -2.282 -0.734 0.748; H 0.494 2.121 1.341; H 0.815 -2.460 0.127; O 3.217 -1.537 2.091; H 2.968 -0.889 1.394; H 4.169 -1.675 1.977; O 2.670 -1.565 -2.159; H 1.827 -1.847 -1.718; H 3.273 -2.320 -2.090; O 2.631 2.685 -0.903; H 1.732 2.630 -0.507; H 2.529 2.265 -1.787; O -3.449 -3.647 -0.484; H -2.694 -3.450 -1.102; H -3.404 -4.602 -0.325; O 0.835 1.877 3.223; H 0.645 0.951 2.956; H 1.790 1.898 3.386; O -2.977 -2.039 1.712; H -2.191 -2.410 2.175; H -3.159 -2.668 0.973; O -0.606 -2.748 3.028; H -0.319 -1.844 2.767; H 0.024 -3.306 2.528; O 2.152 1.117 -3.217; H 2.605 0.275 -3.023; H 1.252 0.953 -2.854; O 1.525 -3.568 1.380; H 2.228 -2.935 1.672; H 1.989 -4.354 1.057; O -1.112 3.818 -0.951; H -0.599 3.131 -0.459; H -0.436 4.374 -1.366; O -1.982 -0.683 -3.518; H -1.308 -0.186 -2.999; H -1.666 -0.655 -4.433; O -1.385 -3.038 -2.135; H -1.662 -2.283 -2.702; H -0.685 -2.644 -1.556"}, {"species": "[MoF₂(OH)₂(H₂O)₂]⁻", "spin": "quartet", "spins_tried": ["quartet"], "ωB97M-V_⟨S²⟩": 3.758, "coordination_number": 6, "shape": "octahedral", "opposite_each_other": ["F and H₂O", "F and OH", "H₂O and OH"], "bonds_to_the_centre": [{"donor": "F", "B3LYP-D4_lengths_Å": [2.034, 2.077], "ωB97M-V_bond_orders": [0.47, 0.41]}, {"donor": "OH", "B3LYP-D4_lengths_Å": [2.055, 2.084], "ωB97M-V_bond_orders": [0.58, 0.52]}, {"donor": "H₂O", "B3LYP-D4_lengths_Å": [2.241, 2.27], "ωB97M-V_bond_orders": [0.26, 0.24]}], "ωB97M-V_charges_e": {"Mo": 1.47, "F, on average": -0.73, "H₂O, on average": 0.15, "OH, on average": -0.65}, "ωB97M-V_spin_on_the_centre": 2.78, "most_positive_proton": {"on": "O", "ωB97M-V_charge_e": 0.435, "B3LYP-D4_bond_length_Å": 0.972}, "ωB97M-V_levels_eV": {"highest filled": -6.947, "lowest empty": 0.669}, "ωB97M-V_dipole_D": 16.21, "ωB97M-V_SMD_solvation_energy_kJ_per_mol": -447.5, "B3LYP-D4_zero_point_energy_kJ_per_mol": 200.7, "symmetry_number": 0.5, "searched": {"relaxations by the learned potential": 264, "constitutions ranked by DFT": 13, "forms that DFT began to relax": 14}, "B3LYP-D4_harmonic_wavenumbers_cm⁻¹": "46 66 110 118 133 141 147 157 171 184 188 192 221 309 328 407 418 441 448 460 508 568 589 668 709 1573 1579 3731 3742 3785 3794 3806 3817", "B3LYP-D4_atoms_Å": "Mo 0.000 0.000 0.000; F 0.205 -2.017 0.173; F -2.066 -0.154 0.147; O -0.263 2.207 -0.288; O 0.110 0.355 2.021; O 2.057 0.164 -0.289; O -0.232 -0.309 -2.237; H 0.247 2.609 -1.011; H -0.054 2.734 0.502; H 1.026 0.444 2.322; H 2.391 1.068 -0.195; H -0.981 0.142 -2.660; H 0.549 -0.067 -2.762", "its_clusters_with_outer_waters": [{"hydrogen_bonds_given_to_the_outer_waters": 6, "hydrogen_bonds_taken_from_them": 8, "ωB97M-V_charge_on_them_e": -0.3, "B3LYP-D4_bonds_to_the_centre_Å": {"F": [2.051, 2.109], "OH": [2.088, 2.092], "H₂O": [2.193, 2.214]}, "ωB97M-V_chemical_potential_less_that_with_no_outer_waters_kJ_per_mol": -60.9}], "the_first_cluster's_B3LYP-D4_atoms_Å": "Mo 0.000 0.000 0.000; F 0.458 -1.997 0.089; F -2.057 -0.401 0.239; O -0.558 2.111 -0.198; O 0.292 0.263 2.055; O 2.032 0.386 -0.290; O -0.391 -0.155 -2.174; H -0.114 2.536 -0.986; H -0.241 2.617 0.587; H 1.150 -0.119 2.313; H 2.257 1.333 -0.221; H -1.306 0.163 -2.382; H 0.253 0.328 -2.766; O 0.065 -2.524 -3.656; H 0.824 -2.825 -3.101; H -0.272 -1.764 -3.137; O 2.075 -2.999 -1.802; H 2.622 -2.214 -2.030; H 1.503 -2.676 -1.065; O -3.032 0.417 -2.100; H -3.252 1.360 -2.051; H -2.853 0.147 -1.167; O 2.568 3.219 0.048; H 2.011 3.232 0.860; H 3.442 3.539 0.317; O 3.275 -0.535 -2.343; H 2.837 -0.161 -1.498; H 4.221 -0.345 -2.266; O 0.874 3.212 -2.181; H 1.627 3.294 -1.557; H 1.113 2.481 -2.789; O 3.141 -0.685 1.898; H 3.736 -0.020 2.273; H 2.796 -0.274 1.053; O 0.908 -0.914 -5.727; H 0.137 -0.770 -6.295; H 0.605 -1.565 -5.043; O 1.470 0.940 -3.759; H 1.260 0.421 -4.572; H 2.233 0.460 -3.350; O -3.391 0.918 2.174; H -2.939 0.451 1.436; H -2.771 0.795 2.927; O 0.722 2.871 2.078; H 0.378 3.326 2.860; H 0.587 1.883 2.222; O -1.400 0.376 4.080; H -0.728 0.314 3.335; H -1.116 1.131 4.615"}], "run_times": ["a search by a learned potential (OrbMol-v2, with a cheap continuum), with single points and forces by B3LYP-D4 in C-PCM water in PySCF, 3 runs (12 to 13 atoms): 137 to 287 s each on 8 vCPUs (AMD EPYC).", "relaxation of the likeliest forms by B3LYP-D4 in C-PCM water, in PySCF, 6 runs (12 to 13 atoms): 236 to 761 s each on 8 vCPUs (AMD EPYC, Intel Xeon).", "a search by a learned potential (OrbMol-v2, with a cheap continuum and a closed-shell stand-in for the centre), with single points and forces by B3LYP-D4 in C-PCM water in PySCF, 3 runs (12 to 13 atoms): 127 to 261 s each on 8 vCPUs (AMD EPYC, Intel Xeon).", "a search by a learned potential (OrbMol-v2, with a cheap continuum), with single points by B3LYP-D4 in C-PCM water in PySCF (3 atoms): 18 s on 8 vCPUs (AMD EPYC).", "relaxation of the likeliest forms by B3LYP-D4 in C-PCM water, in PySCF (3 atoms): 17 s on 4 vCPUs (AMD EPYC).", "vibrations by B3LYP-D4 in C-PCM water, in PySCF, 4 runs (2 to 9 atoms): 5 to 229 s each on 4 vCPUs (AMD EPYC, Intel Xeon).", "def2-TZVPD single points in PySCF, in four functionals in SMD water, and in ωB97M-V also in C-PCM and a vacuum, 14 runs (2 to 13 atoms): 5 to 460 s each on 4 vCPUs (AMD EPYC, Intel Xeon).", "vibrations by B3LYP-D4 in C-PCM water, in PySCF, 2 runs (12 to 13 atoms): 113 to 256 s each on 16 vCPUs (AMD EPYC, Intel Xeon).", "a search of outer waters by a learned potential (OrbMol-v2, with a cheap continuum), 3 runs (45 to 49 atoms): 461 to 889 s each on 32 vCPUs (AMD EPYC, Intel Xeon).", "relaxation with outer waters by B3LYP-D4 in C-PCM water, in PySCF, 6 runs (45 to 49 atoms): 685 to 1,314 s each on 16 vCPUs (AMD EPYC, Intel Xeon).", "a search of outer waters by a learned potential (OrbMol-v2, with a cheap continuum), with a closed-shell stand-in for the centre, 3 runs (45 to 49 atoms): 841 to 1,315 s each on 32 vCPUs (AMD EPYC, Intel Xeon).", "def2-TZVPD single points in PySCF, in three functionals in SMD water, 3 runs (45 to 49 atoms): 1,046 to 1,307 s each on 16 vCPUs (AMD EPYC, Intel Xeon).", "vibrations with outer waters by B3LYP-D4 in C-PCM water, in PySCF, 5 runs (48 to 49 atoms): 1,135 to 2,100 s each on 32 vCPUs (AMD EPYC, Intel Xeon).", "relaxation by B3LYP-D4 in C-PCM water, in PySCF (2 atoms): 17 s on 4 vCPUs (AMD EPYC)."]}